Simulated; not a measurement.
{"formula": "W2RhPt", "space_group": "Pmm2", "property": "plasma frequency and Fermi velocity", "method": {"name": "r²SCAN", "program": "The DFT code and BoltzTraP2 26.3.1", "known_error": "In our tests on 28 metals, its plasma frequencies missed the measured ones by 13% in the median and were mostly too high, most of all in the magnets Fe and FeSn, at 1.7 and 2.6 times the measured."}, "notes": ["BoltzTraP2 interpolated the bands from 540 irreducible k-points. The sums over the Fermi surface are at 300 K, without spin–orbit coupling. The plasma frequency is Drude's, unscreened. All electrons are taken to have one mean free path λ, which isn't calculated. Correlations that make electrons heavier are left out."], "values": {"plasma_frequency_eV": 5.7, "rms_fermi_velocity_1e5_m_per_s": 6.34, "resistivity_times_mean_free_path_1e-16_ohm_m2": 9.77, "lowest_plasma_frequency_eV": 4.34, "highest_plasma_frequency_eV": 6.86, "resistivity_times_mean_free_path_along_best_axis_1e-16_ohm_m2": 7.24, "resistivity_times_mean_free_path_along_worst_axis_1e-16_ohm_m2": 15.0}, "structure": {"cell": {"a": 2.739, "b": 4.454, "c": 4.891}, "sites": [["W", "1a", 0, 0, 0], ["W", "1b", 0, 0.5, 0.3351], ["Rh", "1c", 0.5, 0, 0.4963], ["Pt", "1d", 0.5, 0.5, 0.8334]], "relaxed_in": "r²SCAN", "starting_structure": "a calculated one from the Alexandria database"}, "ground_state": {"method": "r²SCAN", "program": "dft", "energy_above_hull_meV_per_atom": 14, "magnetic_order": "none"}, "notes_on_the_results": {"notes": ["The plasma frequency is 6.86 eV along a, 5.63 along b and 4.34 along c, with a root mean square of 5.70. On their own k-mesh, these sums have 0.46 states per eV and atom at the Fermi level.", "The resistivity times λ is 7.24 × 10⁻¹⁶ Ω m² along a, 9.78 along b and 15.0 along c, with a harmonic mean of 9.77."]}, "run_times": {"this_property": ["r²SCAN single point with band energies, 3 runs (4 atoms, 672 k-points): from 12 s (bands at 208 k-points) to 21 s (bands at 320 k-points) on 4 vCPUs (AMD EPYC), summing to 47 s.", "BoltzTraP2, band interpolation and Boltzmann transport, 2 runs (4 atoms, 6 bands): 9 s (208 irreducible k-points) and 11 s (540 irreducible k-points) on 4 vCPUs (AMD EPYC).", "Together these used 4.5 vCPU-minutes."]}}